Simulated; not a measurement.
{"material": "amorphous Si₆₇Al₁₇Sr₁₆ oxide", "family": "silicate glasses and oxynitrides", "design": {"base": "Si", "second": "Al", "second_percent": 17, "third": "Sr", "third_percent": 16, "fourth": null, "fourth_percent": 0, "nitrogen": 0}, "nominal_atomic_percent": {"Al": 6.17, "O": 63.7, "Si": 24.32, "Sr": 5.81}, "method": "The learned potential PET-MAD-S 1.6 cooled 6 melts of about 99 atoms (starting temperature 4000 to 4500 K) at 88 to 99 K/ps, with its pressure corrected to DFT's, to 45% of their starting temperature, and then to 300 K in a few ps. r²SCAN+rVV10 then relaxed each glass's atoms and volume at 0 K. Springs kept the hot anions from pairing. So fast a quench leaves more disorder than a real glass has, and the composition may really crystallise or unmix. VASP then calculated the cells in r²SCAN+rVV10 at one k-point, without spin. A cell counts as relaxed if no force is over 0.15 eV/Å. A learned potential proposes how the ions follow a strain or a field, and directions in which it slides are pinned. That can leave one cell's modulus a fifth too high. The moduli are Voigt's averages, an upper bound. Neighbours are counted within 1.32 times the cation's usual distance to its three nearest anions, and their means are over the cations. The mean bond length averages each kind of bond's median. The formation energy is from the elements' crystals and molecules, whose runs had their own cutoff and k-meshes, with no correction. The electrons' responses are plain r²SCAN's. The spectrum is of independent electrons on a finer mesh, with the empty bands raised by HSE06's shift. Tauc's line is fitted where α is 30,000 to 200,000 per cm, and no gap is given where it ends well below the cells' lowest transitions. The index is at 633 nm, from ε∞ in a finite field, with that spectrum's dispersion.", "check_against_measurements": {"summary": "Against measurements on dense films and bulk glasses of oxides and oxynitrides, this method's mean error, and its root-mean-square error in a change, were: density 1% low and 5% (45 cases); Young's modulus 18% low and 21% (29 cases); index 1% high and 3% (34 cases); dielectric constant κ 3% low and 37% (76 cases); Tauc gap 13% low and 23% (31 cases, and 1 with no value). Over amorphous materials of all sorts, they were 1% high and 2% for 50 bond lengths, and 1% high and 13% for 53 coordination numbers. No formation energy or thermal conductivity was compared.", "properties": {"density": {"bar": "met", "least_change_taken_as_resolved": "12%"}, "Young's modulus": {"bar": "missed, with an error in a change of 21% (23% among films), against a bar of 11% and 64% for predicting no change", "least_change_taken_as_resolved": "26%"}, "refractive index": {"bar": "missed, with an error in a change of 4.1% among films, against a bar of 3.5% and 19% for predicting no change", "least_change_taken_as_resolved": "7%"}, "dielectric constant κ": {"bar": "missed, with an error in a change of 37% (45% among films), against a bar of 15% and 90% for predicting no change", "least_change_taken_as_resolved": "57%"}, "Tauc gap": {"bar": "missed, with an error in a change of 23%, against a bar of 9% and 39% for predicting no change", "least_change_taken_as_resolved": "26%"}, "mean bond length": {"bar": "missed, with an error in a change of 2.7% among films, against a bar of 2% and 22% for predicting no change", "least_change_taken_as_resolved": "4%"}, "mean coordination number": {"bar": "missed, with an error in a change of 13% (15% among films), against a bar of 10% and 69% for predicting no change", "least_change_taken_as_resolved": "17%"}}}, "density_g_per_cm3": {"mean": 2.753, "standard_error": 0.051, "cells": 6}, "youngs_modulus_gpa": {"mean": 61.726, "standard_error": 3.909, "cells": 6}, "refractive_index": {"mean": 1.542, "standard_error": 0.012, "cells": 4}, "static_dielectric_constant": {"mean": 6.155, "standard_error": 0.163, "cells": 4}, "tauc_gap_ev": {"mean": 6.599, "standard_error": 0.048, "cells": 4}, "mean_coordination": {"mean": 4.433, "standard_error": 0.048, "cells": 6}, "mean_bond_length_angstrom": {"mean": 1.887, "standard_error": 0.009, "cells": 6}, "formation_energy_ev_per_atom": {"mean": -3.081, "standard_error": 0.005, "cells": 6}, "reuss_lower_bound_on_youngs_modulus_gpa": 45.515, "neighbours": {"Al": {"O": {"number": 4.083, "median_distance_angstrom": 1.76}}, "O": {"Al": {"number": 0.39, "median_distance_angstrom": 1.76}, "Si": {"number": 1.533, "median_distance_angstrom": 1.626}, "Sr": {"number": 0.605, "median_distance_angstrom": 2.631}}, "Si": {"O": {"number": 4.014, "median_distance_angstrom": 1.626}}, "Sr": {"O": {"number": 6.514, "median_distance_angstrom": 2.631}}}, "spectrum": {"note": "Near and below the gap it includes the defect states that so fast a quench leaves.", "photon_energy_ev": [5.6, 6.1, 6.6, 7.1, 7.6, 8.1, 8.6, 9.1, 9.6], "epsilon_2": [0.002, 0.013, 0.042, 0.097, 0.188, 0.352, 0.588, 0.872, 1.188]}, "notes_on_the_results": {"remarks": ["HSE06's highest filled and lowest empty levels at Γ, which may be a defect's, lie 5.38, 5.59, 5.79, 5.50 eV apart in the cells. It puts the six levels on each side of the gap 1.10 eV further apart, on average, than r²SCAN does.", "Tauc's line is fitted to the cells' mean r²SCAN spectrum of independent electrons, raised by that much, where α is 30,000 to 200,000 cm⁻¹. α first reaches 10,000 cm⁻¹ at 6.75 eV and 100,000 cm⁻¹ at 8.35 eV.", "The cells' own indices are 1.533, 1.575, 1.544, 1.517, and those cells' mean density is 2.766 g/cm³."]}, "run_times": ["melt and quench on the learned potential PET-MAD-S 1.6 (with VASP's single points, to correct its pressure), 6 runs (97 to 99 atoms): 6,977 to 10,172 s each on 4 vCPUs (AMD EPYC).", "r²SCAN+rVV10 relaxation in VASP, 6 runs (97 to 99 atoms): 392 to 991 s each on 16 vCPUs (AMD EPYC, Intel Xeon).", "r²SCAN response to a field in VASP, 4 runs (97 to 99 atoms): 930 to 2,664 s each on 16 vCPUs (AMD EPYC).", "r²SCAN response to a field in VASP (again, by damped steps, as the Born charges had missed their sum rule) (99 atoms): 2,904 s on 16 vCPUs (AMD EPYC).", "r²SCAN+rVV10 force constants in VASP, 4 runs (97 to 99 atoms): 258 to 625 s each on 16 vCPUs (AMD EPYC, Intel Xeon).", "r²SCAN+rVV10 elastic constants in VASP, 6 runs (97 to 99 atoms): 837 to 1,221 s each on 16 vCPUs (AMD EPYC).", "HSE06 levels in VASP, 4 runs (97 to 99 atoms): 143 to 216 s each on 16 vCPUs (AMD EPYC, Intel Xeon).", "r²SCAN optical spectrum in VASP, 4 runs (97 to 99 atoms): 229 to 742 s each on 16 vCPUs (AMD EPYC)."]}